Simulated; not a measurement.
{"formula": "Ba6TeSe5", "space_group": "C2/m", "property": "electronic permittivity and Born charges", "method": {"name": "HSE06 perturbation theory, with the ions held, on the structure from r²SCAN+rVV10", "program": "dft", "known_error": "In our tests of HSE06 on 19 crystals without moments, the electronic permittivity was typically 2% from the measured one, and at worst 35% too low."}, "notes": ["The indices and the reflectance, at normal incidence, hold well below the gap and above the vibrations, and the polarisability is by Clausius and Mossotti's relation. A single permittivity is a mean over directions, and the single index and the reflectance follow from the mean electronic permittivity. The principal indices are listed lowest first, and the birefringence is their spread.", "Tensors have x along a and y in the plane of a and b, and a Born tensor is that of the atom at its site's listed position, with a row for each direction of the field. An element's sites are numbered in the structure's order.", "The structure's stability wasn't tested in HSE06.", "The values leave out spin–orbit coupling.", "The remaining notes are on the crystal's structure and ground state.", "The gap in r²SCAN+rVV10 is typically 20 to 30% too narrow, by our tests.", "With spin–orbit coupling a gap in r²SCAN+rVV10 is usually too narrow, so it needn't be nearer the real one than the gap without."], "caution": "Some of these results are doubtful; see the notes after them.", "structure": {"cell": {"a": 8.182, "b": 14.168, "c": 8.178, "beta": 109.5}, "sites": [["Ba", "4i", 0.2577, 0, 0.7442], ["Ba", "8j", 0.2435, 0.3284, 0.7458], ["Te", "2a", 0, 0, 0], ["Se", "2d", 0, 0.5, 0.5], ["Se", "4g", 0, 0.3331, 0], ["Se", "4h", 0, 0.1647, 0.5]], "relaxed_in": "r²SCAN+rVV10", "starting_structure": "a calculated one from the Alexandria database"}, "values": {"electronic_permittivity": 4.78, "refractive_index": 2.19, "principal_refractive_indices": [2.185, 2.186, 2.19], "birefringence": 0.005, "reflectance_below_the_gap": 0.139, "electronic_polarisability_Å3_per_formula_unit": 59.5, "electronic_permittivity_tensor": [[4.79, 0, -0.01], [0, 4.78, 0], [-0.01, 0, 4.79]], "born_charges_e": [{"site": "Ba1", "mean": 2.54, "tensor": [[2.57, 0, -0.03], [0, 2.5, 0], [-0.03, 0, 2.54]]}, {"site": "Ba2", "mean": 2.53, "tensor": [[2.51, 0.04, 0.02], [0.03, 2.55, 0.03], [0.02, 0.03, 2.53]]}, {"site": "Te", "mean": -2.38, "tensor": [[-2.38, 0, -0.01], [0, -2.4, 0], [-0.01, 0, -2.36]]}, {"site": "Se1", "mean": -2.57, "tensor": [[-2.59, 0, 0.06], [0, -2.55, 0], [0.06, 0, -2.57]]}, {"site": "Se2", "mean": -2.56, "tensor": [[-2.56, 0, 0], [0, -2.55, 0], [0, 0, -2.56]]}, {"site": "Se3", "mean": -2.57, "tensor": [[-2.55, 0, -0.04], [0, -2.58, 0], [-0.03, 0, -2.57]]}]}, "ground_state": {"method": "r²SCAN+rVV10", "program": "dft", "energy_above_hull_meV_per_atom": 11, "magnetic_order": "none"}, "notes_on_the_results": {"notes": ["Those differ slightly, which adds to the error of any difference between the runs, and can by itself fail a check.", "The field's k-mesh was a little too coarse. So HSE06's response is corrected by two thirds of the change that r²SCAN shows from that mesh to a converged one, since HSE06's electronic permittivity changed by about that share in our tests. Uncorrected, the mean electronic permittivity is 4.67."]}, "run_times": {"this_property": ["HSE06 single point (12 atoms, 12 k-points): 12 s on 16 vCPUs (AMD EPYC).", "HSE06 DFPT permittivity and Born charges with their ground state (12 atoms, 12 k-points): 10 min on 32 vCPUs (AMD EPYC).", "r²SCAN DFPT permittivity and Born charges with their ground state (12 atoms, 12 k-points): 77 s on 16 vCPUs (AMD EPYC).", "r²SCAN DFPT permittivity and Born charges with their ground state (12 atoms, 36 k-points, further k-points of its own for the field's response): 31 s on 16 vCPUs (AMD EPYC).", "Together these used 5.9 vCPU-hours."]}}